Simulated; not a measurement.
{"formula": "TlAsS2", "space_group": "P2_1/c", "property": "an insulator's optical gap, which is its quasiparticle gap less the exciton's binding", "method": {"name": "G₀W₀ with the Wannier–Mott model, starting from the crystal as relaxed in r²SCAN+rVV10", "program": "dft", "as_run": ["Optical gap by G₀W₀, with the Wannier–Mott model in place of the Bethe–Salpeter equation, in the DFT code, from r²SCAN's states on its structure from r²SCAN+rVV10. Spin–orbit coupling, phonons and the ions' screening are left out."], "by_quantity": ["optical gap: G₀W₀ and the Wannier–Mott model, for the lowest exciton, which may be dark or indirect; estimated for the indirect exciton, with the direct one at 2.49 eV, and with the binding by the Wannier–Mott model"], "in_general": "The lowest singlet exciton's binding energy is taken off G₀W₀'s gap from r²SCAN, which copper can make 1 eV too low. Spin–orbit coupling, phonons and the ions' screening are left out. The result missed 45 measured optical gaps above 3 eV by 0.4 eV on average, against HSE06's 0.8. It was 0.3 eV too high in d⁰ and f⁰ oxides under 5 eV, probably partly because our basis is incomplete, and averaged 0.3 too low above 5 eV. The DFT code calculates the quasiparticle levels and solves the equation. Our own scripts extrapolate both in k-points and basis, subtract the binding from the gap, and use the Wannier–Mott formula for an exciton that is too wide.", "caveats": ["No parameter was fitted to measurement, but r²SCAN is G₀W₀'s usual start here because it came nearest to measured gaps in tests, which may have included this crystal."]}, "notes": ["Optical gap by G₀W₀, with the Wannier–Mott model in place of the Bethe–Salpeter equation, in the DFT code, from r²SCAN's states on its structure from r²SCAN+rVV10. Spin–orbit coupling, phonons and the ions' screening are left out."], "caution": "Some of these results are doubtful; see the notes after them.", "values": {"optical_gap_by_G₀W₀_and_the_Wannier–Mott_model_in_eV": "2.31 (estimated for the indirect exciton, with the direct one at 2.49 eV, and with the binding by the Wannier–Mott model)", "energy_of_the_lowest_direct_exciton_by_G₀W₀_and_the_Wannier–Mott_model_in_eV": 2.49, "excess_of_the_least_direct_gap_over_the_band_gap_by_G₀W₀_before_the_exciton_in_eV": 0.18, "binding_energy_of_the_exciton_that_the_optical_gap_counts_in_eV": "0.2 (by the Wannier–Mott model)", "band_gap_by_G₀W₀_before_the_exciton_in_eV": 2.51, "is_found_to_have_a_dark_or_weak_lowest_exciton_with_no_bright_line_within_0.4_eV_(counted_as_no_if_its_brightness_isn't_calculated)": false}, "structure": {"cell": {"a": 6.097, "b": 11.36, "c": 12.3, "beta": 104.65}, "sites": [["Tl", "4e", 0.165, 0.1864, 0.0539], ["Tl", "4e", 0.2677, 0.5572, 0.8992], ["As", "4e", 0.2244, 0.6648, 0.1941], ["As", "4e", 0.4635, 0.0886, 0.8632], ["S", "4e", 0.1874, 0.5577, 0.6497], ["S", "4e", 0.2679, 0.0388, 0.681], ["S", "4e", 0.2788, 0.6851, 0.3754], ["S", "4e", 0.421, 0.2109, 0.3319]], "relaxed_in": "r²SCAN+rVV10", "starting_structure": "a measured one from the Crystallography Open Database"}, "notes_on_the_results": {"notes": ["Band gap by G₀W₀: 2.51 eV, indirect, from a point near k = (0.42, 0.04, −0.42) to Γ. The least direct gap is 2.69 eV, at the zone-boundary point k = (0.5, 0, 0). Here k is in the reciprocal axes of the conventional cell.", "The exciton is too wide for the equation's k-meshes, so its binding there isn't settled. The Wannier–Mott model stands in, with r²SCAN's masses and an electronic permittivity of 7.76 by perturbation theory, and the finest mesh sets a ceiling. Together they give a binding energy of 0.20 eV. These bands suit that model poorly, so the value is rough. The exciton's brightness isn't calculated.", "Optical gap: 2.31 eV, with a numerical error of about 0.12 eV. That is an estimate of the indirect exciton's energy. Only the direct exciton is calculated, which lies at 2.49 eV, and the indirect one is taken to be bound as strongly. Light makes an indirect exciton only with a phonon, so absorption begins weakly.", "Spin–orbit coupling narrows r²SCAN's gap by 0.08 eV, which isn't included."], "on_the_method": {"caveats": ["The exciton is too wide for the equation's k-meshes, so its binding there isn't settled. The Wannier–Mott model stands in, with r²SCAN's masses and an electronic permittivity of 7.76 by perturbation theory, and the finest mesh sets a ceiling.", "Optical gap: 2.31 eV, with a numerical error of about 0.12 eV. That is an estimate of the indirect exciton's energy."], "uncertainty_of_the_calculation": {"optical gap": "0.12 eV"}}}, "run_times": {"this_calculation": ["G₀W₀@r²SCAN quasiparticle energies with their ground state, 3 runs (32 atoms): from 25 s (2 k-points, 2,031 bands, 100 eV screening cutoff) to 60 s (2 k-points, 2,206 bands, 105 eV screening cutoff) on 16 vCPUs, summing to 2.4 min.", "G₀W₀@r²SCAN quasiparticle energies with their ground state, 3 runs (32 atoms): from 85 s (2 k-points, 4,159 bands, 165 eV screening cutoff) to 6.3 min (2 k-points, 8,038 bands, 260 eV screening cutoff) on 60 vCPUs (AMD EPYC), summing to 9.2 min.", "r²SCAN+rVV10 single point with band energies (32 atoms, 12 k-points, bands at 2 k-points): 8 s on 16 vCPUs (AMD EPYC).", "r²SCAN single point (32 atoms, 12 k-points): 28 s on 4 vCPUs (Intel Xeon).", "r²SCAN single point (32 atoms, 54 k-points): 21 s on 16 vCPUs (Intel Xeon).", "r²SCAN single point with band energies, 6 runs (32 atoms): from 12 s (12 k-points, bands at 17 k-points) to 54 s (54 k-points, bands at 53 k-points) on 16 vCPUs, summing to 3.0 min.", "r²SCAN single point with band energies (32 atoms, 12 k-points, bands at 2 k-points): 29 s on 4 vCPUs (Intel Xeon).", "r²SCAN DFPT permittivity and Born charges with their ground state (32 atoms, 45 k-points, 360-point k-mesh for the field's response in a reduced basis): 18 min on 32 vCPUs (Intel Xeon).", "BSE@r²SCAN singlet and triplet excitons with their ground state and RPA screening, 4 runs (32 atoms, 22 valence and 12 conduction bands, 662 empty bands in the screening, 50 eV screening cutoff): from 4.1 min (12 k-points) to 17 min (24 k-points) on 16 vCPUs, summing to 33 min.", "r²SCAN+SOC single point with band energies (32 atoms, 12 k-points, with a search for the band edges over many further k-points): 65 s on 16 vCPUs (Intel Xeon).", "Together these used 29 vCPU-hours."]}}